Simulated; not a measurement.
{"formula": "FeGa3", "space_group": "P4_2/mnm", "property": "sound speeds, the Debye temperature, and rough estimates of the thermal conductivity", "method": {"name": "Christoffel's equation for sound, starting from the crystal as relaxed in PBEsol", "program": "dft", "run_in": "PBEsol", "by_quantity": ["Debye temperature, longitudinal speed of sound, transverse speed of sound: PBEsol, from the elastic constants"], "in_general": "The elastic constants, from strained cells in the ground state's own method, give the speeds and the Debye temperature. Cahill's model gives the conductivity of a glass, and Slack's formula a rough one for the crystal, with no scattering calculated and the anharmonicity guessed from Poisson's ratio. In our test on 51 measured crystals, with r²SCAN's elastic constants, Slack's was typically off by a factor of 2.6, either way. The ground state's own program gives the stresses. Our own scripts fit the elastic constants to them, and apply the published formulas."}, "structure": {"cell": {"a": 6.176, "c": 6.459}, "sites": [["Fe", "4f", 0.1557, 0.1557, 0], ["Ga", "4c", 0, 0.5, 0], ["Ga", "8j", 0.344, 0.344, 0.2628]], "relaxed_in": "PBEsol", "starting_structure": "a measured one from the Crystallography Open Database"}, "values": {"longitudinal_sound_speed_of_a_polycrystal_in_km/s": 5.51, "shear_sound_speed_of_a_polycrystal_in_km/s": 3.21, "Debye_mean_of_the_sound_speeds_in_km/s": 3.54, "highest_sound_speed_in_any_direction_in_km/s": 5.78, "lowest_sound_speed_in_any_direction_in_km/s": 2.65, "acoustic_impedance_of_a_polycrystal_in_MRayl": 39.4, "Debye_temperature_from_the_elastic_constants_in_K": 424, "least_lattice_thermal_conductivity_at_300_K_by_Cahill's_model_in_W/(m_K)": 0.95, "lattice_thermal_conductivity_at_300_K_by_Slack's_formula_in_W/(m_K)": 9.9}, "notes_on_the_results": {"notes": ["Sound, from the elastic constants by the DFT code's PBEsol: in a polycrystal 5.51 km/s lengthwise and 3.21 in shear, from a bulk modulus of 118 GPa, a shear modulus of 73.7 GPa and a density of 7.14 g/cm³. Its acoustic impedance is 39.4 MRayl.", "The three waves' speeds in km/s are 5.49, 3.54 and 3.50 along a; 4.72, 3.54 and 3.54 along c. Over all directions they range from 2.65 to 5.78.", "Debye temperature: 424 K, from a mean speed of 3.54 km/s, which is over the single crystal's directions and weights the slowest waves most.", "Cahill's model gives 0.95 W/(m K) at 300 K for the conductivity that its lattice would have as a glass, which is roughly the least that it could have.", "Slack's formula gives 9.9 W/(m K) at 300 K, for 16 atoms in the primitive cell and a Grüneisen parameter of 1.46, which is only guessed from Poisson's ratio, 0.24. No scattering of phonons was calculated."]}, "run_times": {"this_calculation": ["PBEsol relaxation in a fixed cell for the elastic constants, 4 runs (16 atoms, 11×11×11 k-mesh, 4 steps): 72 s to 3.9 min each on 16 vCPUs, summing to 11 min."]}}